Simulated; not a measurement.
{"about": "The threshold displacement energy is the least kinetic energy that one atom of a crystal has to be given for a defect to be left behind. It decides which ions and electrons damage the crystal in plasma etching, ion implantation and electron microscopy, and it depends strongly on the direction of the kick.", "case": "Si, bonded to 4 N, in Si3N4 (β-Si₃N₄ structure), kicked in one direction (about 3° off [0 0 0 1], 31° from pointing at a bonded neighbour)", "series": ["Displacing Si, bonded to 4 N, in Si3N4 (β-Si₃N₄ structure), as the kick's direction (indexed in hexagonal axes) changes", "Displacing an atom A, bonded to 4 X, in crystals A3X4 of the β-Si₃N₄ structure, with the kick's direction fixed (about 3° off [0 0 0 1], 31° from pointing at a bonded neighbour), as the crystal changes"], "method": "Born–Oppenheimer molecular dynamics in r²SCAN, in VASP (plane waves to 400 eV, the PAW files Si_GW, N_GW_new, the Γ point alone, no spin, and Gaussian smearing of 0.1 eV), in a cell of 182 atoms at the lattice constants of r²SCAN. One atom of the relaxed crystal is given the kick, and our own velocity Verlet integrator moves the atoms on VASP's forces. Friction on the half of the atoms that lie farthest from the kick stands in for the rest of the crystal. A trajectory ends once every atom is back on a site of its own element, though not necessarily its first one, or once the damage has stopped changing. What is left is then relaxed, and counts as damage if an atom is still out of place and the cell lies over 0.5 eV above the perfect one. The kick is raised in strides of 20%, or more while no atom gets far, and the first stride that leaves damage is halved. Where an atom first went over 1.8 bonds and came back, at under two thirds of the threshold, the kicks 9.5% on either side are tried too.", "limits": "The nuclei are classical and start at rest, with no thermal or zero-point motion, which would blur the threshold. The electrons stay in their lowest state without spin, so excited states and doping play no part. The cell as a whole is neutral, though a vacancy and an interstitial in it can take opposite charges. Damage counts as lasting if it's still there at the end, however small the barrier to its healing, so much of it may not survive at room temperature. A stronger kick doesn't always leave more damage, and a narrow window of damage can be missed between the kicks that were tried, or below them.", "tests_of_the_method": "The cell's size, the friction and the rules for ending a trajectory were tested without DFT, on 180 thresholds in eight classical models of Si, diamond, SiC, GaN, CdTe, quartz and MgO, against longer runs in cells of about 4,000 atoms with no friction, and with the damage relaxed in both. Of the thresholds for any damage, 60% were the same and 86% within 20%, but 8% differed by over a factor of 1.5, and those for a vacancy and an interstitial did about as well. In the same models a search in steps of 9.5% found a lower window of damage in a tenth of the cases, a median 30% lower. The PAW files' errors at short range are from two free atoms' energy in r²SCAN, in VASP at 400 eV, less that with all electrons, in PySCF. Of 24 relaxed vacancy–interstitial pairs that were drawn at random (in Al2O3, AlN, GaAs, Ge, MgO, Si3N4, SiC, SiGe, SiO2), and run for 0.5 ps at about 250 K, 24 lasted. ", "lab_check": "In crystals of this sort these thresholds haven't been checked against measurements. In oxides, the same method's least thresholds for O came out 60% and 72% under two measured ones.", "crystal_in_r²SCAN": {"name": "Si3N4 (β-Si₃N₄ structure)", "axes_in_which_directions_are_indexed_Å": {"a": [7.602, 0.0, 0.0], "b": [-3.801, 6.584, 0.0], "c": [0.0, 0.0, 2.905]}, "volume_per_atom_Å³": 10.39, "masses_Da": {"Si": 28.08, "N": 14.01}, "shortest_distance_between_the_supercell's_images_Å": 13.2, "the_struck_atom's_bonds_Å": {"N": [1.73, 1.73, 1.74, 1.74]}, "the_struck_atom's_Bader_charge": 3.08, "mean_Bader_charges": {"Si": 3.08, "N": -2.31}}, "direction": {"name": "about 3° off [0 0 0 1], 31° from pointing at a bonded neighbour", "unit_vector": [-0.025, -0.046, 0.999], "atoms_near_its_line": [{"element": "N", "ahead_Å": 1.49, "aside_Å": 0.89}, {"element": "Si", "ahead_Å": 2.9, "aside_Å": 0.15}, {"element": "N", "ahead_Å": 4.39, "aside_Å": 0.77}]}, "threshold_displacement_energy_in_r²SCAN": {"for_any_lasting_damage": {"eV": 102.0, "between_eV": [97.2, 106.0]}, "for_a_vacancy_and_an_interstitial": {"eV": 102.0, "between_eV": [97.2, 106.0]}, "about": "Each is the middle of the two kicks that it lies between. The second needs an empty site: one that is left over when as many sites as possible are each given an atom of their own, within 0.8 of their shortest bond, or 0.65 for an atom of another element that has a nearer site. The second is usually sought up to three times the first, or 153 eV. The first also counts switched bonds and swapped atoms, if they cost over 0.5 eV. Either counts damage among any of the crystal's elements, and not only the struck one."}, "kicks_tried_in_r²SCAN": [{"kick_eV": 11.9, "outcome": "no damage: the crystal healed", "farthest_move_of_the_struck_atom_Å": 1.07, "most_kinetic_energy_of_another_atom_eV": 2.9, "fs": 101, "steps": 41, "drift_in_energy_as_percent_of_the_kick": 1.6}, {"kick_eV": 17.2, "outcome": "no damage: the crystal healed", "farthest_move_of_the_struck_atom_Å": 1.54, "most_kinetic_energy_of_another_atom_eV": 4.2, "fs": 117, "steps": 48, "drift_in_energy_as_percent_of_the_kick": 1.7}, {"kick_eV": 20.6, "outcome": "no damage: the crystal healed", "farthest_move_of_the_struck_atom_Å": 1.75, "most_kinetic_energy_of_another_atom_eV": 4.9, "fs": 124, "steps": 52, "drift_in_energy_as_percent_of_the_kick": 1.2}, {"kick_eV": 24.8, "outcome": "no damage: the crystal healed", "farthest_move_of_the_struck_atom_Å": 1.97, "most_kinetic_energy_of_another_atom_eV": 5.9, "fs": 130, "steps": 60, "drift_in_energy_as_percent_of_the_kick": 0.9}, {"kick_eV": 29.7, "outcome": "no damage: the crystal healed", "farthest_move_of_the_struck_atom_Å": 2.12, "most_kinetic_energy_of_another_atom_eV": 6.9, "fs": 134, "steps": 64, "drift_in_energy_as_percent_of_the_kick": 0.4}, {"kick_eV": 35.7, "outcome": "no damage: the crystal healed", "farthest_move_of_the_struck_atom_Å": 2.21, "most_kinetic_energy_of_another_atom_eV": 8.2, "fs": 124, "steps": 68, "drift_in_energy_as_percent_of_the_kick": 0.4}, {"kick_eV": 42.8, "outcome": "no damage: the crystal healed", "farthest_move_of_the_struck_atom_Å": 2.3, "most_kinetic_energy_of_another_atom_eV": 9.4, "fs": 164, "steps": 84, "drift_in_energy_as_percent_of_the_kick": 0.7}, {"kick_eV": 51.4, "outcome": "no damage: the crystal healed", "farthest_move_of_the_struck_atom_Å": 2.37, "most_kinetic_energy_of_another_atom_eV": 10.9, "fs": 192, "steps": 109, "drift_in_energy_as_percent_of_the_kick": 0.4}, {"kick_eV": 61.6, "outcome": "no damage: the crystal healed, after 2 N atoms had changed places", "farthest_move_of_the_struck_atom_Å": 2.44, "most_kinetic_energy_of_another_atom_eV": 13.7, "fs": 268, "steps": 153, "drift_in_energy_as_percent_of_the_kick": 0.5}, {"kick_eV": 74.0, "outcome": "no damage: the crystal healed, after 4 N atoms had changed places", "farthest_move_of_the_struck_atom_Å": 2.53, "most_kinetic_energy_of_another_atom_eV": 18.2, "fs": 333, "steps": 185, "drift_in_energy_as_percent_of_the_kick": 0.2}, {"kick_eV": 88.7, "outcome": "no damage: the crystal healed", "farthest_move_of_the_struck_atom_Å": 2.63, "most_kinetic_energy_of_another_atom_eV": 24.8, "fs": 321, "steps": 198, "drift_in_energy_as_percent_of_the_kick": 0.2}, {"kick_eV": 97.2, "outcome": "no damage: the crystal healed, after 2 N and 2 Si atoms had changed places", "farthest_move_of_the_struck_atom_Å": 2.69, "most_kinetic_energy_of_another_atom_eV": 28.4, "fs": 339, "steps": 187, "drift_in_energy_as_percent_of_the_kick": -0.3}, {"kick_eV": 106.0, "outcome": "damage (empty sites: 2 N and 1 Si; atoms between sites or sharing one: 2 N and 4 Si)", "farthest_move_of_the_struck_atom_Å": 2.75, "most_kinetic_energy_of_another_atom_eV": 32.7, "stored_energy_eV": 19.1, "fs": 521, "steps": 253, "drift_in_energy_as_percent_of_the_kick": 0.3}], "course_of_the_weakest_damaging_kick_in_r²SCAN": {"kick_eV": 106.0, "columns": ["fs", "the struck atom's distance from its site, Å", "its kinetic energy, eV", "the cell's potential energy, eV"], "rows": [[3.35, 0.87, 84.12, 19.23], [5.15, 1.28, 67.65, 23.66], [7.16, 1.67, 47.82, 37.87], [10.86, 2.11, 18.74, 40.48], [16.69, 2.42, 15.01, 33.92], [24.59, 2.69, 7.6, 48.86], [36.84, 2.66, 0.81, 59.23], [55.32, 2.36, 0.42, 75.06], [83.38, 1.83, 0.23, 67.69], [123.72, 1.11, 0.48, 56.89], [183.8, 0.85, 0.31, 54.97], [276.33, 0.18, 0.22, 43.58], [412.98, 0.17, 0.11, 33.12]], "highest_potential_energy": {"eV": 76.22, "as_percent_of_the_kick": 72, "fs": 61.9, "the_struck_atom's_distance_from_its_site_Å": 2.23}, "most_kinetic_energy_of_another_atom": {"element": "Si", "eV": 32.71, "fs": 11.6}, "closest_approaches_Å": {"N–N": 1.03, "N–Si": 1.13, "Si–Si": 1.26}, "error_of_the_PAW_files_for_two_free_atoms_that_close_as_percent_of_the_kick": {"N–N": 0.3, "N–Si": -0.1, "Si–Si": 0.6}}, "what_it_leaves_in_r²SCAN": {"kick_eV": 106.0, "the_struck_atom_ends": "on its own site, 0.2 Å from its start", "empty_sites": [{"element": "N", "from_the_struck_atom's_site_Å": 1.74}, {"element": "Si", "from_the_struck_atom's_site_Å": 5.81}, {"element": "N", "from_the_struck_atom's_site_Å": 4.46}], "atoms_out_of_place": 6, "those_atoms": [{"atom": "another Si (number 14)", "moved_Å": 5.25, "nearest_site": "N", "from_that_site_Å": 1.93, "from_the_nearest_empty_site_or_its_periodic_image_Å": 2.99, "neighbours_Å": [["N", 1.83], ["N", 1.89], ["N", 2.09], ["Si", 2.51], ["Si", 2.72], ["Si", 2.77]]}, {"atom": "another N (number 24)", "moved_Å": 2.37, "nearest_site": "Si", "from_that_site_Å": 1.1, "from_the_nearest_empty_site_or_its_periodic_image_Å": 1.2, "neighbours_Å": [["N", 1.52], ["Si", 1.73], ["Si", 1.76]]}, {"atom": "another Si (number 28)", "moved_Å": 1.52, "nearest_site": "Si", "from_that_site_Å": 1.52, "from_the_nearest_empty_site_or_its_periodic_image_Å": 1.52, "neighbours_Å": [["N", 1.74], ["N", 1.76], ["N", 1.84], ["N", 1.95], ["N", 2.24], ["Si", 2.59], ["Si", 2.68]]}, {"atom": "another N (number 161)", "moved_Å": 1.37, "nearest_site": "Si", "from_that_site_Å": 1.08, "from_the_nearest_empty_site_or_its_periodic_image_Å": 1.53, "shares_that_site_with_number": 156, "neighbours_Å": [["N", 1.45], ["Si", 1.71], ["Si", 1.74]]}, {"atom": "another Si (number 170)", "moved_Å": 1.0, "nearest_site": "Si", "from_that_site_Å": 1.0, "from_the_nearest_empty_site_or_its_periodic_image_Å": 2.49, "neighbours_Å": [["N", 1.68], ["N", 1.69], ["N", 1.74], ["N", 1.81], ["Si", 2.51], ["Si", 2.62], ["Si", 2.74]]}, {"atom": "another Si (number 156)", "moved_Å": 0.98, "nearest_site": "Si", "from_that_site_Å": 0.98, "from_the_nearest_empty_site_or_its_periodic_image_Å": 1.37, "shares_that_site_with_number": 161, "neighbours_Å": [["N", 1.7], ["N", 1.71], ["N", 1.73], ["N", 1.92], ["Si", 2.62]]}], "atoms_that_took_a_like_atom's_site": 1, "stored_energy_eV": 19.1, "stored_as_percent_of_the_kick": 18}, "energies_by_method": {"about": "Single points in VASP, without spin, on the r²SCAN structures from the kick of 106.0 eV, each less the perfect cell's energy in the same method. They show how far the methods agree on the energies behind the threshold, and aren't thresholds themselves.", "potential_energy_of_its_highest_frame": {"r²SCAN": {"eV": 76.23}, "PBEsol": {"eV": 70.63, "percent_over_r²SCAN": -7.3}, "RPBE": {"eV": 72.5, "percent_over_r²SCAN": -4.9}, "HSE06": {"eV": 76.8, "percent_over_r²SCAN": 0.8}, "with_other_settings": {"r²SCAN on four k-points": {"eV": 76.24, "percent_over_r²SCAN": 0.0}}, "the_methods_agree_on_its_sign": true}, "energy_stored_in_the_relaxed_damage": {"r²SCAN": {"eV": 19.1}, "PBEsol": {"eV": 17.21, "percent_over_r²SCAN": -9.9}, "RPBE": {"eV": 17.47, "percent_over_r²SCAN": -8.5}, "HSE06": {"eV": 18.74, "percent_over_r²SCAN": -1.9}, "with_other_settings": {"r²SCAN on four k-points": {"eV": 19.12, "percent_over_r²SCAN": 0.1}}, "the_methods_agree_on_its_sign": true}, "spin": "In r²SCAN, a start from parallel moments on the atoms around the damage finds no lower state with spin."}, "projectiles_from_r²SCAN's_threshold_for_any_damage": {"about": "The least energy with which each could hand a free atom of this element 102.0 eV, in one head-on collision. These aren't a real ion's thresholds: it loses energy on its way in and pushes on several atoms at once, but in a compound can hand on more by way of another element's atom.", "ions_eV": {"H": 762.0, "He": 234.0, "B": 127.0, "F": 106.0, "Ar": 105.0, "As": 129.0, "Xe": 176.0}, "electron_keV": 752.0}, "doubts": ["Some of these results are doubtful; see the notes after them."], "structures": {"about": "Lengths are in Å, positions are Cartesian, and atoms are counted from 0.", "primitive_cell": {"symbols": ["Si", "Si", "Si", "Si", "Si", "Si", "N", "N", "N", "N", "N", "N", "N", "N"], "cell": [[7.6021, 0.0, 0.0], [-3.8011, 6.5836, 0.0], [0.0, 0.0, 2.9051]], "positions": [[-1.592, 5.0628, 2.1788], [5.3931, 1.5208, 0.7263], [3.5885, 3.9102, 0.7263], [0.2125, 2.6735, 2.1788], [1.3795, 5.431, 2.1788], [2.4215, 1.1527, 0.7263], [0.0, 4.3891, 2.1788], [3.8011, 2.1945, 0.7263], [2.3935, 0.2036, 2.1788], [1.4075, 6.38, 0.7263], [-2.428, 4.6126, 0.7263], [6.229, 1.9711, 2.1788], [2.7806, 4.409, 2.1788], [1.0204, 2.1746, 0.7263]]}, "struck_atom_of_the_primitive_cell": 0, "supercell_in_primitive_vectors": [[2, 1, 0], [1, -1, 1], [1, 0, -4]], "struck_atom_of_the_supercell": {"number": 0, "starts_at": [-1.592, 5.063, 2.179]}, "supercell_after_the_kick_of_106.0_eV": {"symbols": ["Si", "Si", "Si", "Si", "Si", "Si", "N", "N", "N", "N", "N", "N", "N", "N", "Si", "Si", "Si", "Si", "Si", "Si", "N", "N", "N", "N", "N", "N", "N", "N", "Si", "Si", "Si", "Si", "Si", "Si", "N", "N", "N", "N", "N", "N", "N", "N", "Si", "Si", "Si", "Si", "Si", "Si", "N", "N", "N", "N", "N", "N", "N", "N", "Si", "Si", "Si", "Si", "Si", "Si", "N", "N", "N", "N", "N", "N", "N", "N", "Si", "Si", "Si", "Si", "Si", "Si", "N", "N", "N", "N", "N", "N", "N", "N", "Si", "Si", "Si", "Si", "Si", "Si", "N", "N", "N", "N", "N", "N", "N", "N", "Si", "Si", "Si", "Si", "Si", "Si", "N", "N", "N", "N", "N", "N", "N", "N", "Si", "Si", "Si", "Si", "Si", "Si", "N", "N", "N", "N", "N", "N", "N", "N", "Si", "Si", "Si", "Si", "Si", "Si", "N", "N", "N", "N", "N", "N", "N", "N", "Si", "Si", "Si", "Si", "Si", "Si", "N", "N", "N", "N", "N", "N", "N", "N", "Si", "Si", "Si", "Si", "Si", "Si", "N", "N", "N", "N", "N", "N", "N", "N", "Si", "Si", "Si", "Si", "Si", "Si", "N", "N", "N", "N", "N", "N", "N", "N"], "cell": [[11.4032, 6.5836, 0.0], [11.4032, -6.5836, 2.9051], [7.6021, 0.0, -11.6204]], "positions": [[-1.76, 4.96, 2.26], [5.37, 1.55, 0.71], [3.58, 4.0, 0.65], [0.2, 2.68, 2.2], [1.3, 5.41, 2.21], [2.42, 1.19, 0.72], [-0.1, 4.38, 2.27], [3.79, 2.25, 0.66], [2.38, 0.23, 2.18], [1.25, 6.4, 0.79], [-2.47, 4.58, 0.7], [6.21, 1.98, 2.16], [2.75, 4.44, 2.15], [1.02, 2.22, 0.74], [3.72, 5.84, -1.88], [12.98, 1.52, -8.01], [11.2, 3.94, -8.03], [7.84, 2.74, -6.5], [9.02, 5.41, -6.53], [10.02, 1.18, -7.99], [7.65, 4.44, -6.3], [11.4, 2.21, -8.01], [9.98, 0.2, -6.55], [8.99, 6.35, -7.96], [5.33, 5.55, -5.81], [13.82, 1.97, -6.55], [10.45, 4.45, -6.55], [8.65, 2.25, -7.97], [6.82, 5.29, -4.9], [12.98, 1.53, -5.11], [11.22, 3.91, -5.1], [7.85, 2.66, -3.62], [9.04, 5.4, -3.57], [10.03, 1.14, -5.09], [7.64, 4.38, -3.67], [11.4, 2.2, -5.09], [10.0, 0.19, -3.63], [8.92, 6.37, -5.05], [3.99, 2.03, -5.12], [13.82, 1.95, -3.64], [10.45, 4.43, -3.63], [8.65, 2.16, -5.08], [6.05, 5.01, -0.76], [12.99, 1.54, -2.18], [11.22, 3.92, -2.16], [7.83, 2.65, -0.72], [8.99, 5.42, -0.71], [10.04, 1.15, -2.18], [7.63, 4.35, -0.74], [11.41, 2.2, -2.17], [10.0, 0.21, -0.72], [9.05, 6.37, -2.16], [5.07, 4.62, -2.08], [13.82, 1.96, -0.71], [10.4, 4.42, -0.72], [8.66, 2.2, -2.17], [6.02, 5.09, 2.17], [12.96, 1.55, 0.75], [11.19, 3.93, 0.74], [7.81, 2.67, 2.18], [8.98, 5.43, 2.19], [10.03, 1.15, 0.75], [7.61, 4.39, 2.18], [11.38, 2.22, 0.75], [9.96, 0.19, 2.2], [9.01, 6.37, 0.74], [5.2, 4.63, 0.73], [13.8, 1.99, 2.21], [10.38, 4.41, 2.19], [8.62, 2.16, 0.74], [13.62, 5.09, -6.55], [20.56, 1.52, -7.96], [18.78, 3.88, -7.99], [15.4, 2.66, -6.53], [16.6, 5.38, -6.54], [17.58, 1.1, -7.94], [15.2, 4.38, -6.54], [18.96, 2.17, -7.95], [17.46, 0.13, -6.47], [16.62, 6.37, -7.97], [12.78, 4.65, -8.0], [21.42, 1.95, -6.51], [17.98, 4.35, -6.53], [16.2, 2.15, -7.98], [13.61, 5.08, -3.64], [20.59, 1.48, -5.06], [18.78, 3.84, -5.08], [15.39, 2.68, -3.63], [16.6, 5.37, -3.64], [17.54, 1.06, -5.03], [15.19, 4.39, -3.64], [18.96, 2.1, -5.03], [17.43, 0.2, -3.46], [16.69, 6.28, -5.09], [12.8, 4.62, -5.1], [21.46, 1.93, -3.61], [17.99, 4.37, -3.63], [16.2, 2.16, -5.07], [13.61, 5.09, -0.72], [20.6, 1.53, -2.16], [18.82, 3.95, -2.18], [15.4, 2.69, -0.69], [16.58, 5.41, -0.71], [17.6, 1.3, -2.12], [15.19, 4.4, -0.69], [19.03, 2.24, -2.2], [17.74, 0.2, -0.84], [16.62, 6.31, -2.18], [12.8, 4.62, -2.17], [21.47, 1.95, -0.73], [18.0, 4.41, -0.73], [16.18, 2.25, -2.15], [13.61, 5.07, 2.18], [20.62, 1.51, 0.73], [18.79, 3.88, 0.71], [15.42, 2.65, 2.17], [16.57, 5.43, 2.15], [17.67, 1.07, 0.66], [15.2, 4.38, 2.17], [19.03, 2.17, 0.71], [17.66, 0.17, 2.15], [16.59, 6.4, 0.71], [12.77, 4.64, 0.73], [21.45, 1.95, 2.18], [17.97, 4.4, 2.14], [16.29, 2.2, 0.71], [21.19, 5.05, -6.55], [28.2, 1.52, -7.99], [26.36, 3.9, -8.04], [23.01, 2.66, -6.54], [24.15, 5.43, -6.58], [25.24, 1.13, -8.02], [22.78, 4.37, -6.56], [26.6, 2.19, -8.02], [25.24, 0.23, -6.53], [24.19, 6.39, -8.02], [20.36, 4.6, -8.0], [29.04, 1.95, -6.53], [25.56, 4.42, -6.6], [23.82, 2.14, -8.0], [21.22, 5.06, -3.65], [28.23, 1.51, -5.06], [26.56, 4.02, -5.23], [23.05, 2.67, -3.63], [24.15, 5.47, -3.71], [25.28, 1.21, -5.09], [22.82, 4.38, -3.65], [26.67, 2.27, -5.08], [25.25, 0.24, -3.64], [24.13, 6.41, -5.15], [20.37, 4.57, -5.08], [29.12, 1.93, -3.64], [25.69, 4.65, -3.8], [23.85, 2.18, -5.09], [21.23, 5.07, -0.72], [28.36, 1.39, -2.19], [26.65, 4.83, -2.41], [23.05, 2.68, -0.73], [24.13, 5.52, -0.72], [25.28, 1.18, -2.18], [22.83, 4.39, -0.73], [27.23, 3.35, -1.78], [25.16, 0.21, -0.74], [24.17, 6.4, -2.22], [20.41, 4.62, -2.18], [29.16, 1.82, -0.71], [25.78, 4.93, -0.7], [23.91, 2.24, -2.18], [21.18, 5.05, 2.18], [28.27, 1.41, 0.72], [26.88, 3.63, -0.1], [23.02, 2.68, 2.19], [24.06, 5.47, 2.23], [25.23, 1.15, 0.71], [22.76, 4.37, 2.2], [26.66, 2.11, 0.61], [25.2, 0.23, 2.18], [24.02, 6.43, 0.76], [20.38, 4.6, 0.71], [29.06, 1.94, 2.16], [25.58, 4.69, 2.19], [23.86, 2.21, 0.73]]}}, "notes_on_the_results": {"doubts": ["At 106.0 eV one of the 3 sites that count as empty has its own atom only 0.88 bonds away, so there may be one vacancy fewer."]}, "run_times": ["r²SCAN relaxation of the crystal's own cell in VASP (14 atoms): 129 s on 16 vCPUs (Intel Xeon).", "r²SCAN relaxation in VASP (182 atoms): 429 s on 32 vCPUs (AMD EPYC).", "a leg of a r²SCAN trajectory in VASP, 39 runs (182 atoms): 743 to 4,999 s each on 32 vCPUs (AMD EPYC, Intel Xeon).", "r²SCAN relaxation after a trajectory, in VASP (182 atoms): 851 s on 32 vCPUs (AMD EPYC).", "single points in VASP (r²SCAN, PBEsol, RPBE), 3 runs (182 atoms): 233 to 2,126 s each on 32 vCPUs (AMD EPYC).", "single point in VASP (r²SCAN), 4 runs (182 atoms): 294 to 500 s each on 32 vCPUs (AMD EPYC, Intel Xeon).", "single points in VASP (r²SCAN, HSE06), 3 runs (182 atoms): 1,261 to 1,369 s each on 32 vCPUs (AMD EPYC).", "r²SCAN single point in VASP, with Bader's charges by critic2 (182 atoms): 214 s on 32 vCPUs (AMD EPYC)."]}